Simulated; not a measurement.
{"formula": "NaV4O10", "space_group": "P-1", "property": "effective masses", "method": {"name": "r²SCAN+U without spin–orbit coupling or phonons, as the bare bands' conductivity masses, averaged over each edge's carriers at 300 K", "program": "The DFT code and BoltzTraP2 26.3.1"}, "notes": ["A carrier's mass is the harmonic mean over directions.", "The distance to the next band is the least at one k-point, among the states within 0.1 eV of the edge.", "A density-of-states mass is that of one band with both spins which would hold as many carriers.", "The moments are held in their order, which a real crystal may have lost at 300 K. Another order, even of nearly the same energy, can halve or double a heavy mass.", "Values are capped at 50 mₑ. A heavier mass is only rough, and the interpolation's noise can make it far too light.", "These masses can depend strongly on the U, and with the same U two codes differed by a quarter in one of our tests. Real carriers in such a crystal may hop as small polarons, which are left out.", "Coordinates of k are in the reciprocal axes of the conventional cell.", "The remaining notes are on the crystal's structure and ground state.", "r²SCAN+U can choose the wrong magnetic order, or give one to a crystal that really has none.", "A U can give moments to a compound with one d electron that really has none, as it does the metal SrVO₃, and VO₂, whose ions really pair.", "With a U, an order of the d orbitals can distort a crystal far more than it really does."], "caution": "Some of these results are doubtful; see the notes after them.", "values": {"electron_mass_mₑ": 7.7, "electron_masses_by_direction_mₑ": {"at 5° from [110]": 3.6, "at 16° from [1−10]": 8.9, "normal to the ab plane": "over 50"}, "electron_density_of_states_mass_mₑ": 8.2, "effective_density_of_conduction_states_at_300_K_per_cm3": 5.9e+20, "conduction_bottom_at": "near k = (0.38, −0.42, 0.26)", "distance_to_the_next_conduction_band_of_its_spin_eV": 0.0, "distance_to_the_conduction_bottom_of_the_other_spin_eV": 0.1, "hole_mass_mₑ": 12, "hole_masses_by_direction_mₑ": {"at 4° from b": 5.5, "at 11° from the normal to the bc plane": 13, "normal to the ab plane": "over 50"}, "hole_density_of_states_mass_mₑ": 9.0, "effective_density_of_valence_states_at_300_K_per_cm3": 6.8e+20, "valence_top_at": "zone-boundary point k = (0, 0.5, 0)", "distance_to_the_next_valence_band_of_its_spin_eV": 0.01, "distance_to_the_valence_top_of_the_other_spin_eV": 1.92}, "structure": {"cell": {"a": 6.091, "b": 7.244, "c": 9.467, "alpha": 96.73, "beta": 97.4, "gamma": 107.37}, "sites": [["Na", "2i", 0.2013, 0.2491, 0.0007], ["V", "2i", 0.0068, 0.4016, 0.6656], ["V", "2i", 0.0077, 0.9036, 0.6695], ["V", "2i", 0.4172, 0.2557, 0.6628], ["V", "2i", 0.4204, 0.7553, 0.6658], ["O", "2i", 0.019, 0.9391, 0.8415], ["O", "2i", 0.0322, 0.4257, 0.8365], ["O", "2i", 0.0573, 0.1625, 0.6159], ["O", "2i", 0.057, 0.6523, 0.6245], ["O", "2i", 0.3078, 0.688, 0.3969], ["O", "2i", 0.3181, 0.1876, 0.3996], ["O", "2i", 0.333, 0.4764, 0.628], ["O", "2i", 0.3347, 0.9824, 0.6382], ["O", "2i", 0.4819, 0.309, 0.8343], ["O", "2i", 0.4973, 0.7901, 0.8362]], "relaxed_in": "r²SCAN+U (U = 1 eV on V)", "starting_structure": "a calculated one from the Alexandria database"}, "ground_state": {"method": "r²SCAN+U", "program": "dft", "energy_above_hull_meV_per_atom": 15, "magnetic_order": "ferromagnetic", "kind_of_order_is_decided_in_this_method": false}, "notes_on_the_results": {"notes": ["Electrons, whose edge lies at a point near k = (0.38, −0.42, 0.26): 3.61 mₑ at 5° from [110], 8.86 at 16° from [1−10] and over 3300 normal to the ab plane, with a harmonic mean of 7.69. Their density-of-states mass, that of one band with both spins which would hold as many carriers as all their valleys do, is 8.16 mₑ. At the edge's own wavevector, the next band of its spin lies 0.03 eV higher. Among the states within 0.1 eV of the edge, that vertical distance falls to zero. The other spin's edge lies about 0.10 eV higher.", "Holes, whose edge lies at the zone-boundary point k = (0, 0.5, 0): 5.48 mₑ at 4° from b, 13.1 at 11° from the normal to the bc plane and over 3500 normal to the ab plane, with a harmonic mean of 11.6. Their density-of-states mass, that of one band with both spins which would hold as many carriers as all their valleys do, is 9.04 mₑ. At the edge's own wavevector, the next band of its spin lies 0.07 eV lower. Among the states within 0.1 eV of the edge, that vertical distance falls to about 0.01 eV. The other spin's edge lies about 1.92 eV lower.", "HSE06 puts the conduction bottom at Γ, so the electrons' masses may differ from these.", "HSE06 puts the valence top at zone-boundary point k = (0.5, 0, 0), so the holes' masses may differ from these.", "The gap of these bands, 0.65 eV, is well under HSE06's, 1.79, but HSE06 can overstate the gaps of such compounds, so either may be the nearer.", "The remaining notes are on the crystal's structure and ground state.", "The crystal's relaxation began in space group C2/m with 15 atoms in the primitive cell, and didn't keep that symmetry.", "The magnetic order is undecided, since the orders that were compared may have ended in different structures or states."], "on_the_method": {"known_error": "We have no test on magnets or on bands as narrow as its electrons' and holes', whose masses depend strongly on the functional and the U, and whose real carriers often hop as small polarons."}}, "run_times": {"this_property": ["r²SCAN+U single point with band energies, 5 runs (30 atoms, 112 k-points, spin-polarised): from 50 s (bands at 1 k-point) to 5.8 min (bands at 320 k-points) on 16 vCPUs (Intel Xeon), summing to 14 min.", "BoltzTraP2, band interpolation and Boltzmann transport (30 atoms, 6 bands, 343 irreducible k-points): 6 s on 4 vCPUs (AMD EPYC).", "Together these used 3.7 vCPU-hours."]}}